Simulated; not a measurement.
{"property": "adsorption energy", "adsorbate": "AlMe2(OiPr)", "adsorbate_name": "isopropoxodimethylaluminium", "adsorbate_formula": "C5H13AlO", "surface": "W(110), with half a layer of O in threefold hollows (2×1)", "series": ["Adsorption of compounds of Al on W(110), with half a layer of O in threefold hollows (2×1), changing the ligands", "Adsorption of AlMe2(OiPr) on metals with adsorbed O, changing the metal, with its usual cover of O"], "definition": "The energy of the slab with one adsorbate, less those of the relaxed clean slab and the free adsorbate, so that a negative one means binding. It has no zero-point, thermal or spin–orbit term.", "method": "Plane-wave PAW DFT, with a dipole correction and Gaussian smearing of 0.2 eV, extrapolated to none. r²SCAN+rVV10 relaxed the slabs at a cutoff of 570 eV with a Γ-centred 3×3 mesh. rev-vdW-DF2 and vdW-DF2 each relaxed the lowest structure and its references again, with no search of its own (so a looser form may be lower in it) and with the slab scaled to its own lattice, at 510 eV (570 for vdW-DF2). The free adsorbate is in a box, at Γ with 0.01 eV of smearing, relaxed from a conformer that the learned potential OrbMol chose. The DFT code's cutoffs are the middle of a smooth edge, and its single points have its search for lower electronic states. The slab's runs have no spin.", "slab": "The slab was cut from the bulk crystal, with 4 atomic layers. The lowest 2 are held at the bulk's places. Its cell has 64 W and 8 O, and one adsorbate on one side, which is 0.88 per nm².", "search": "The learned potential PET-MAD with D3 and another learned potential proposed poses from 240 starts and 48 further moves. DFT took a few steps in 13 trials, and went on to relax 5. The search was for the whole molecule, and didn't look for its reactions, whose products may lie much lower. Starts were put in contact, so a barrier may lie between the gas and a structure here.", "known_errors": "This sort of face wasn't checked against measurements. On others r²SCAN+rVV10 mostly bound small adsorbates too strongly, with mean errors of 23% for atoms, radicals and CO on bare metals, 31% for other molecules there and 41% on bare conducting compounds. Against the RPA on its own structures, on Cu, Ru, Mo and TiN, r²SCAN+rVV10 bound molecules more strongly by 0.42 eV on average (44%, in 38 cases), and atoms and radicals by 0.45 eV (12%, in 17). rev-vdW-DF2 did so by 21% and 13%. In 70 random cases, two searches that were at least as thorough as this one differed by over 0.05 eV in five (by up to 1.2 eV, or about 50%), and in a sixth only one of them found a minimum with the molecule whole. So a lower structure is missed in a few per cent or more. In 25 cases, 1.3 to 2 times the area moved the energy by 0.02 eV on average (1%), and 0.19 at most. On ten metallic faces two more held layers moved CO's and O's energies by 0.06 eV on average (2%), and by 0.13 at most.", "notes": ["The energies count from a single molecule, but its vapour can be largely dimers or larger clusters, from which it would bind less strongly."], "adsorption_energy_eV": {"r²SCAN+rVV10": -2.44, "rev-vdW-DF2": -2.1, "vdW-DF2": -1.86}, "agreement": "The 3 functionals agree on the sign. They span 0.58 eV, or 24% of r²SCAN+rVV10's value.", "lower_product_from_another_start": {"about": "So in r²SCAN+rVV10 the whole adsorbate is at best metastable. The barrier to this wasn't calculated and may be high, and other products may lie lower.", "binding": "It is split into C4H10AlO (bonded to the surface's O and W) and CH3 (bonded to the surface's W). Within the adsorbate 1 Al–C bond opened.", "energy_from_the_same_zero_eV": {"r²SCAN+rVV10": -2.86, "rev-vdW-DF2": -2.43, "vdW-DF2": -1.85}}, "log10_of_the_desorption_rate_per_s": {"about": "Only an estimate, which takes the binding energy for the barrier. Its prefactor of 1e16 per second is assumed, and could be off by two or three powers of ten. Each 0.1 eV of error in the energy is about another, and r²SCAN+rVV10 mostly binds too strongly, so the true rate is probably higher, and may lie outside the range. A reaction may come first.", "150 °C": {"r²SCAN+rVV10": -13, "range_over_the_functionals": [-13, -6]}, "300 °C": {"r²SCAN+rVV10": -5, "range_over_the_functionals": [-5, 0]}}, "in_r²SCAN+rVV10": {"geometry": {"about": "A bond here is a distance within 0.4 Å of the sum of two covalent radii, or 0.3 Å with H.", "binding": "Its O is bonded to 1 W of the surface; its Al is bonded to 1 O of the surface.", "bonds_to_the_surface": {"adsorbate O (which had bonds to 1 C and 1 Al) to surface W (which had 1 O among its neighbours)": {"ang": [2.11], "bond_index_ICOBI": [0.47]}, "adsorbate Al (which had bonds to 2 C and 1 O) to surface O (which had bonds to 3 W)": {"ang": [1.85], "bond_index_ICOBI": [0.46]}}, "height_of_its_lowest_O_over_the_outermost_O_ang": 1.12, "its_most_changed_bonds_free_and_adsorbed_ang": {"Al–O": [[1.698, 1.872]], "C–O": [[1.416, 1.456]], "Al–C": [[1.94, 1.955], [1.949, 1.952]]}, "largest_move_in_the_slab_but_for_H_ang": {"W": 0.26}, "shortest_distance_to_its_periodic_images_ang": 4.82}, "parts_of_the_energy_eV": {"straining_the_slab": 0.59, "straining_the_adsorbate": 0.87, "between_its_periodic_images_without_the_slab": -0.01, "joining_the_two_in_those_shapes": -3.89}, "rVV10's_term_within_the_whole_eV": -0.71, "bader_charges_e": {"net_on_the_adsorbate's_atoms": 0.19, "at_its_closest_bonds_before_and_after": {"adsorbate O (which had bonds to 1 C and 1 Al)": [-1.43, -1.3], "surface W (which had 1 O among its neighbours)": [0.38, 0.59], "adsorbate Al (which had bonds to 2 C and 1 O)": [2.4, 2.45], "surface O (which had bonds to 3 W)": [-1.14, -1.36]}}, "dipole_of_the_free_adsorbate_debye": 0.88, "work_function_clean_and_covered_eV": [5.13, 4.62], "d_band_centre_of_the_clean_site_from_the_fermi_level_eV": {"W": -0.18}, "other_relaxed_structures": [{"binding": "Its Al is bonded to 1 O of the surface; its O is bonded to 2 W of the surface.", "closest_bonds": ["adsorbate Al (which had bonds to 2 C and 1 O) to surface O (which had bonds to 3 W), 1.86 Å", "adsorbate O (which had bonds to 1 C and 1 Al) to surface W (which had 2 O among its neighbours), 2.29 Å"], "energy_from_the_same_zero_eV": -2.3}], "structure": {"about": "In Å, from the slab's nearest atom, with z along the outward normal.", "cell_ang": [[10.951, 0.0, 0.0], [-3.65, 10.325, 0.0], [0.0, 0.0, 32.0]], "adsorbate": ["Al -0.41 -0.27 1.79", "C 1.21 -1.01 2.61", "H 2.06 -0.37 2.38", "H 1.46 -2.02 2.26", "H 1.14 -1.05 3.70", "C -1.33 1.21 2.66", "H -0.73 2.12 2.64", "H -1.52 0.98 3.72", "H -2.30 1.45 2.21", "C -3.54 -1.61 2.53", "C -2.43 -2.35 1.83", "C -1.50 -3.09 2.77", "O -1.66 -1.42 1.01", "H -4.19 -2.32 3.04", "H -4.15 -1.04 1.83", "H -3.14 -0.92 3.28", "H -2.86 -3.08 1.14", "H -0.69 -3.57 2.22", "H -1.07 -2.42 3.52", "H -2.07 -3.86 3.30"], "nearest_atoms_of_the_slab": ["O 0.00 0.00 0.00", "W -1.66 -1.06 -1.07", "O -4.78 -2.75 -0.13", "W -3.34 -3.68 -1.27", "O 0.73 -2.73 -0.12", "O -5.65 -0.17 -0.13", "O -3.83 -5.33 -0.12", "O -1.06 2.45 -0.14", "W -4.25 -1.10 -1.27", "W -0.70 -3.58 -1.34", "W -2.51 1.60 -1.32", "W 1.24 -1.07 -1.27", "W 0.34 1.55 -1.30", "O 1.64 -5.30 -0.12"]}}, "as_the_other_functionals_relaxed_it": {"rev-vdW-DF2": {"lattice_longer_by_percent": 0.3, "bond_from_its_O_to_W_ang": 2.12}, "vdW-DF2": {"lattice_longer_by_percent": 2.7, "bond_from_its_O_to_W_ang": 2.17}}, "orbital_levels_from_the_vacuum_eV": {"about": "An empty level within 1.2 eV of the vacuum is left out.", "r²SCAN+rVV10": {"free_adsorbate": {"highest_filled": -6.43}}}, "runs_below": "They are those on the slab with its adsorbate, and any that ran out of memory. The references' had like inputs, and are left out with their warnings. The first steps were stopped after six on purpose, which the DFT code can call a failure.", "run_times": ["run in the DFT code that needed more memory, 12 runs: 39 to 2,265 s each on 8 vCPUs (AMD EPYC, Intel Xeon).", "relaxations with a learned potential, and not DFT (92 atoms): 24 s on one shared H100.", "search for poses with the learned potential PET-MAD-S 1.6.0 and D3 (92 atoms): 1,295 s on 16 vCPUs (Intel Xeon).", "r²SCAN+rVV10 first steps from several poses in the DFT code, 3 runs (92 atoms): 1,526 to 2,352 s each on 16 vCPUs (AMD EPYC, Intel Xeon).", "r²SCAN+rVV10 first steps from several poses in the DFT code (92 atoms): 2,031 s on 8 vCPUs (AMD EPYC).", "r²SCAN+rVV10 relaxation, 5 runs (92 atoms): 379 to 2,001 s each on 16 vCPUs (AMD EPYC, Intel Xeon).", "r²SCAN+rVV10 single point, 3 runs (92 atoms): 341 to 876 s each on 16 vCPUs (Intel Xeon).", "rev-vdW-DF2 relaxation, 2 runs (92 atoms): 612 to 1,958 s each on 8 vCPUs (Intel Xeon).", "rev-vdW-DF2 single point, 2 runs (92 atoms): 75 to 99 s each on 16 vCPUs (AMD EPYC).", "vdW-DF2 relaxation, 2 runs (92 atoms): 417 to 3,195 s each on 16 vCPUs (AMD EPYC, Intel Xeon).", "vdW-DF2 single point, 2 runs (92 atoms): 163 to 196 s each on 16 vCPUs (Intel Xeon)."]}